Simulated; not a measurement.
{"formula": "CeYbS3", "space_group": "Cmcm", "property": "dielectric response", "method": {"name": "PBEsol+U (U = 4 eV on Ce and 5.4 eV on Yb) perturbation theory, at 0 K", "program": "dft", "known_error": "In our tests of PBEsol on magnetic insulators, nearly all with a U, the electronic permittivity was typically 17% above the measured one (17 crystals, whose mean errors ran from 5 to 40%), and the static one typically 15% off, mostly too high, and at worst by about 43% (19, many measured at room temperature)."}, "notes": ["HSE06, or a U, can also open a gap in a crystal that is really a metal, and an insulator's response then doesn't apply to it.", "The values leave out spin–orbit coupling.", "The remaining notes are on the crystal's structure and ground state.", "r²SCAN leaves the 4f electron of trivalent Ce at the Fermi level, which can make an insulator a metal. A partly filled 4f shell has several states in r²SCAN, and a calculation can end in one that is up to 0.1 eV per atom above the lowest. r²SCAN binds trivalent Yb too weakly, by about 0.6 eV for each Yb atom beyond its usual error, and divalent YbCl₂ by 0.4, in our tests against measurement. It also puts Yb's filled 4f levels too high, which narrows the gap of a compound of divalent Yb or closes it.", "r²SCAN can give a metal moments that are too large, or that the real one lacks, and can choose the wrong order."], "caution": "The crystal's structure or ground state is in some doubt; see the notes after the results.", "structure": {"cell": {"a": 3.898, "b": 12.758, "c": 9.374}, "sites": [["Ce", "4c", 0, 0.2516, 0.25], ["Yb", "4a", 0, 0, 0], ["S", "4c", 0, 0.9049, 0.25], ["S", "8f", 0, 0.3565, 0.566]], "relaxed_in": "r²SCAN", "starting_structure": "a calculated one from the Materials Project"}, "values": {"static_permittivity": null, "electronic_permittivity": null, "ionic_permittivity": null, "refractive_index": null, "principal_refractive_indices": null, "birefringence": null, "reflectance_below_the_gap": null, "electronic_polarisability_Å3_per_formula_unit": null, "static_permittivity_tensor": null, "electronic_permittivity_tensor": null, "born_charges_e": null, "infrared_active_frequencies_cm-1": null, "permittivity_that_each_adds": null, "other_optical_frequencies_cm-1": null, "highest_polar_longitudinal_frequency_cm-1": null}, "ground_state": {"method": "r²SCAN", "program": "dft", "energy_above_hull_meV_per_atom": 0, "magnetic_order": "antiferromagnetic"}, "notes_on_the_results": {"notes": ["No permittivity is given. In r²SCAN the gap is under 0.3 eV, so the crystal was relaxed again in PBEsol+U, with a U of 4 eV on Ce and 5.4 eV on Yb. These results are for that crystal, and the structure that is given is the one from which it began. The new cell is 2.2% smaller. In PBEsol+U the crystal has no gap, so it screens a steady field completely.", "The crystal has no gap in r²SCAN, and a separate run found one of 1.35 eV in HSE06. The moments change markedly in HSE06: one on Ce is 0.97 μB and has turned over, against 0.70 μB in r²SCAN.", "The remaining notes are on the crystal's structure and ground state.", "With an open 4f shell on Yb, the crystal may really have a gap: in our tests r²SCAN left none in NaYbS₂, to which HSE06 gave 2.2 eV."]}, "run_times": {"this_property": ["r²SCAN+U single point, with its SCF unconverged, 2 runs (20 atoms, 20 k-points, spin-polarised): 12 to 26 min each on 4 vCPUs (AMD EPYC).", "r²SCAN+U single point, with its SCF unconverged (20 atoms, 210 k-points, spin-polarised): 11 min on 16 vCPUs (AMD EPYC).", "r²SCAN+U single point, 2 runs (20 atoms, 20 k-points, spin-polarised): 7.5 to 26 min each on 16 vCPUs (AMD EPYC).", "r²SCAN+U single point, 2 runs (20 atoms, 12 k-points, spin-polarised, light settings): 12 to 17 min each on 4 vCPUs (AMD EPYC).", "r²SCAN+U single point (20 atoms, 210 k-points, spin-polarised): 38 min on 32 vCPUs (Intel Xeon).", "r²SCAN+U search for the lowest filling of the orbitals, 2 runs (20 atoms, 6 k-points, spin-polarised, light settings): 11 to 38 min each on 4 vCPUs (AMD EPYC).", "r²SCAN+U relaxation, with its SCF unconverged, 4 runs (20 atoms, spin-polarised): from 6.3 min (80 k-points) to 12 min (210 k-points) on 16 vCPUs (AMD EPYC), summing to 33 min.", "r²SCAN+U relaxation, 4 runs (20 atoms, spin-polarised): from 28 min (210 k-points, 2 steps) to 47 min (80 k-points, 9 steps) on 32 vCPUs (AMD EPYC), summing to 2.3 h.", "PBEsol+U single point, with its SCF unconverged, 3 runs (20 atoms, spin-polarised): from 11 min (20 k-points) to 13 min (12 k-points, light settings) on 4 vCPUs (AMD EPYC), summing to 36 min.", "PBEsol+U single point, with its SCF unconverged (20 atoms, 20 k-points, spin-polarised): 9.8 min on 16 vCPUs (AMD EPYC).", "PBEsol+U single point, 4 runs (20 atoms, spin-polarised): from 67 s (12 k-points, light settings) to 6.3 min (20 k-points) on 16 vCPUs (AMD EPYC), summing to 13 min.", "PBEsol+U search for the lowest filling of the orbitals, 2 runs (20 atoms, 6 k-points, spin-polarised, light settings): 4.0 to 15 min each on 4 vCPUs (AMD EPYC).", "PBEsol+U relaxation, with its SCF unconverged, 3 runs (20 atoms, spin-polarised): from 3.4 min (80 k-points) to 11 min (210 k-points) on 16 vCPUs (AMD EPYC), summing to 18 min.", "PBEsol+U relaxation (20 atoms, 80 k-points, spin-polarised, 7 steps): 65 min on 16 vCPUs (AMD EPYC).", "PBEsol+U relaxation, 2 runs (20 atoms, spin-polarised): 21 min (80 k-points, 5 steps) and 37 min (210 k-points, 2 steps) on 32 vCPUs.", "PBEsol+U single point with band energies, with its SCF unconverged, 2 runs (20 atoms, 210 k-points, spin-polarised): 13 min (bands at 258 k-points) and 14 min (bands at 29 k-points) on 16 vCPUs.", "PBEsol+U single point with band energies, 2 runs (20 atoms, 210 k-points, spin-polarised): 6.7 min (bands at 29 k-points) and 7.6 min (bands at 258 k-points) on 16 vCPUs (AMD EPYC).", "Together these used 196 vCPU-hours."]}}